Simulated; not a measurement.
{"formula": "MgNb2O6", "space_group": "C2/m", "property": "refractive index and optical absorption", "method": {"name": "r²SCAN by independent particles, moved to HSE06's gap, without excitons, local fields, phonons or spin–orbit coupling", "program": "dft", "known_error": "In our tests on 54 crystals with direct gaps over 1.2 eV, it missed the refractive index measured below the gap by 3% on average, while Abbe numbers were about a quarter too high, and absorption near the edge was often only half the measured."}, "notes": ["The onsets share the error of HSE06's gap. In our tests on 35 oxides of early transition metals to which it gave over 4 eV, HSE06's gap was always wider than the measured one, mostly an edge of absorption, by 1.0 eV on average.", "Coordinates of k are in the reciprocal axes of the conventional cell.", "The remaining notes are on the crystal's structure and ground state.", "In a wide-gap oxide of Ti, V, Nb, Ta, Mo or W, the gap in r²SCAN is typically 0 to 15% below the measured edge of absorption, by our tests."], "structure": {"cell": {"a": 9.84, "b": 3.745, "c": 6.686, "beta": 115.1}, "sites": [["Mg", "2a", 0, 0, 0], ["Nb", "4i", 0.1821, 0, 0.6464], ["O", "4i", 0.0164, 0, 0.7088], ["O", "4i", 0.3037, 0, 0.4318], ["O", "4i", 0.348, 0, 0.9039]], "relaxed_in": "r²SCAN", "starting_structure": "a calculated one from the Alexandria database"}, "values": {"refractive_index_at_long_wavelengths": 2.04, "electronic_permittivity": 4.17, "refractive_index_at_589_nm": 2.09, "refractive_index_at_589_nm_by_polarisation": {"at 3° from c": 1.99, "along b": 2.05, "nearly perpendicular to the bc plane": 2.21}, "birefringence_at_long_wavelengths": 0.203, "birefringence_at_589_nm": 0.22, "abbe_number": 33, "onset_of_direct_absorption_at_1_per_μm_eV": 5.53, "onset_above_band_gap_eV": 0.04, "onset_of_direct_absorption_at_10_per_μm_eV": 5.79, "direct_absorption_at_589_nm_per_μm": 0, "efficiency_of_an_ideal_solar_cell_0.5_μm_thick_by_direct_absorption_percent": 0.0}, "ground_state": {"method": "r²SCAN", "program": "dft", "energy_above_hull_meV_per_atom": 73, "magnetic_order": "none"}, "notes_on_the_results": {"notes": ["Every transition is moved up by 1.10 eV, which makes the least direct gap 5.51 eV, as in HSE06. That is also its band gap, to within 0.02 eV.", "The transition across r²SCAN's least direct gap, at a point near k = (0.61, 0.37, 0.23), is weak: its Kane energy 2|p|²/m is 0.19 eV, as a mean over polarisations. The first transition at that point whose mean Kane energy is 1 eV or more lies 1.02 eV higher.", "Some polarisation reaches 1 per μm at 5.51 eV, and at 5.68 eV all of them do, a spread of 0.16 eV. The first polarisation lies at 10° from a and the last perpendicular to the ab plane, 80° apart.", "Up to 13 eV, the mean ε₂, smoothed, has peaks of 7.7 at 6.7 eV, 5.6 at 9.7 eV and 5.9 at 10.6 eV.", "The remaining notes are on the crystal's structure and ground state.", "The crystal lies 73 meV per atom above another structure of this formula, a measured one (COD 9012222) in space group Pbcn."]}, "run_times": {"this_property": ["HSE06 single point with band energies (9 atoms, 50 k-points, bands at 13 k-points): 13 s on 16 vCPUs (AMD EPYC).", "r²SCAN single point with independent-particle optics, 2 runs (9 atoms, 180 k-points): 12 s (1 k-point for the optics, 26 empty bands) and 3.0 min (36 empty bands) on 4 vCPUs (AMD EPYC).", "Together these used 16 vCPU-minutes."]}}